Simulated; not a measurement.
{"material": "amorphous Si₇₅Al₂₅ oxynitride with 20% N", "nominal_atomic_percent": {"Al": 9.24, "N": 12.61, "O": 50.42, "Si": 27.73}, "how_its_cells_were_made": "The learned potential PET-MAD-S 1.6 cooled 6 melts of about 100 atoms (starting temperature 3700 to 4400 K) at 81 to 96 K/ps, with its pressure corrected to DFT's, to 45% of their starting temperature, and then to 300 K in a few ps. VASP, in r²SCAN+rVV10 without spin, then relaxed each glass's atoms and volume at 0 K. Springs kept the hot anions from pairing. So fast a quench leaves more disorder than a real glass has, and the composition may really crystallise or unmix.", "cell": "Number 2 of 6. One cell's values scatter about the glass's.", "atoms_in_the_cell": {"Al": 10, "N": 12, "O": 51, "Si": 27}, "structure": {"method": "A learned potential's quench, last relaxed in r²SCAN+rVV10 by our DFT code.", "cubic_cell_side_angstrom": 11.063, "positions_angstrom": {"Al": [[4.25, 0.32, 2.83], [5.83, 5.15, 0.16], [5.24, 3.08, 1.96], [9.73, 9.1, 6.16], [8.32, 3.0, 0.92], [1.01, 0.75, 10.66], [0.04, 2.99, 9.94], [9.89, 0.52, 7.85], [1.09, 9.11, 7.12], [3.08, 1.69, 5.61]], "N": [[4.6, 6.51, 4.18], [0.89, 5.43, 4.76], [9.9, 8.31, 0.86], [4.63, 6.84, 7.07], [6.77, 6.78, 0.42], [8.4, 10.87, 8.79], [3.9, 4.18, 7.96], [10.96, 7.08, 3.24], [5.27, 3.57, 3.82], [3.89, 10.38, 1.33], [10.49, 1.31, 9.51], [7.66, 2.25, 4.67]], "O": [[2.64, 1.89, 7.3], [7.09, 5.52, 3.7], [9.13, 10.95, 0.44], [1.69, 8.65, 8.61], [6.78, 7.47, 5.38], [4.97, 8.65, 10.53], [9.45, 9.6, 4.59], [4.34, 7.82, 1.88], [5.43, 3.33, 11.0], [5.14, 4.93, 1.81], [5.77, 0.69, 3.52], [9.12, 6.31, 10.14], [10.14, 1.06, 4.43], [10.33, 3.46, 5.19], [7.56, 4.45, 0.29], [2.72, 0.88, 10.39], [9.2, 6.43, 5.21], [5.35, 0.8, 10.57], [7.09, 8.34, 9.22], [9.21, 5.9, 1.64], [0.73, 2.21, 0.63], [9.55, 2.71, 2.13], [9.75, 8.65, 9.26], [8.32, 7.77, 3.15], [6.33, 3.98, 6.44], [4.88, 2.16, 6.05], [10.67, 10.4, 2.47], [6.0, 2.45, 8.55], [1.95, 2.78, 4.82], [0.07, 7.9, 6.07], [2.54, 8.24, 0.03], [2.43, 6.24, 2.56], [0.53, 6.92, 10.2], [8.35, 8.81, 7.06], [3.38, 0.18, 4.42], [2.83, 6.33, 9.17], [10.04, 3.8, 0.0], [5.32, 6.06, 9.62], [10.76, 10.24, 7.09], [1.2, 4.07, 6.99], [8.24, 0.16, 2.91], [4.72, 9.01, 5.37], [2.27, 9.86, 6.17], [1.58, 3.37, 9.36], [7.8, 1.93, 10.5], [2.75, 8.6, 3.83], [0.62, 4.44, 2.16], [4.05, 1.76, 1.67], [6.95, 2.34, 1.94], [9.3, 1.75, 6.83], [0.57, 10.25, 0.07]], "Si": [[0.85, 3.85, 5.41], [3.9, 8.81, 0.68], [6.12, 2.13, 10.11], [10.13, 7.56, 10.36], [5.49, 5.23, 3.46], [0.99, 5.75, 3.07], [8.32, 9.18, 8.6], [5.17, 7.41, 5.64], [10.35, 9.96, 0.95], [3.93, 0.68, 0.32], [6.16, 3.0, 5.12], [1.95, 7.57, 9.74], [3.29, 9.62, 4.99], [3.51, 7.3, 3.15], [2.33, 3.36, 7.93], [9.64, 10.83, 3.63], [7.83, 6.81, 4.38], [10.85, 3.3, 1.41], [9.62, 7.36, 2.26], [4.15, 5.92, 8.3], [5.19, 3.24, 7.38], [8.22, 5.95, 0.36], [10.8, 6.71, 4.93], [9.33, 2.18, 5.29], [7.21, 1.32, 3.26], [6.1, 7.56, 10.18], [8.93, 0.66, 10.11]]}}, "density": {"method": "The volume that VASP's r²SCAN+rVV10 gave after the learned potential's quench.", "known_error": "It was 4% from the measured density (root mean square) in 45 oxide glasses and dense films.", "g_per_cm3": 2.47}, "thermal_conductivity": {"method": "Calculated by the harmonic theory of Allen and Feldman, in r²SCAN+rVV10 without spin, by our plane-wave PAW DFT code. That relaxed the cell's atoms again at its volume, to 0.003 eV/Å, and found its force constants by perturbation theory, at 500 eV and Γ. They were interpolated to 4×4×4 wavevectors, with the long-ranged forces of the Born charges. A mode's diffusivity sums its couplings to the others by the heat flux, and we gave that sum's delta function a Gaussian's standard deviation of 1.6 meV, which is four spacings of the lower half of the modes. The modes have Bose–Einstein statistics, and the structure is frozen at every temperature. Anharmonicity, the long free paths of sound waves, any electrons' heat and a film's interfaces are left out.", "known_error": "It usually reads low, and it failed its check on films. For about 55 bulk oxide glasses at room temperature, it gave a median 0.8 of the measured value, and 0.65 to 1.1 for eight in ten. About a quarter of those were measured as diffusivities, which we multiplied by our own heat capacities. For 19 oxide and nitride films the median was 0.8 too, but that range was 0.5 to 1.6, and it predicted the changes between one laboratory's films no better than assuming none. In–Zn and In–Ga–Zn oxides read 0.45 to 0.75, and no oxide of Hf or Zr could be checked. Other temperatures are nearly unchecked, and the cold values can be much lower still, as Si₃N₄'s was at 100 K.", "at_300_k_w_per_m_k": 0.943, "along_x_y_and_z_at_300_k_w_per_m_k": [0.934, 0.881, 1.01], "by_temperature_w_per_m_k": {"100 K": 0.431, "150 K": 0.624, "200 K": 0.763, "250 K": 0.866, "300 K": 0.943, "400 K": 1.05, "500 K": 1.12, "600 K": 1.16}}, "dielectric_response": {"method": "Perturbation theory in r²SCAN+rVV10 by our DFT code, on a shifted 2×2×2 mesh, with the ions' part from the harmonic modes at Γ. One soft mode can dominate that part in a cell.", "known_error": "These weren't themselves checked against measurements. In 356 oxide cells both constants were a median 2% above those of a method in VASP, whose static constant erred by about 25% against measured oxides. That one was 1.6 to 1.8 times too high for five of nine films with much La or Zr, and only 0.4 to 0.6 of the four highest measured constants, those of Nb₂O₅, SrTa₂O₆, LaLuO₃ and a bismuth borate.", "electronic_dielectric_constant": 2.52, "static_dielectric_constant": 4.93, "mean_born_charges_e": {"Al": 2.65, "N": -2.01, "O": -1.71, "Si": 3.13}}, "run_times": ["r²SCAN+rVV10 relaxation, perturbation theory with a field and Allen–Feldman sums in our DFT code (100 atoms): 432 s on 16 vCPUs (AMD EPYC)."]}